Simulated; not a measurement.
{"formula": "BaNiO3", "space_group": "P6_3/mmc", "property": "core-level binding energy in X-ray photoemission", "of": {"line": "O 1s"}, "method": {"name": "r²SCAN+U (U = 2.4 eV on Ni) without the valence electrons' spin–orbit coupling, with a core electron taken out of one atom in a supercell of 60 atoms, and the valence electrons relaxed (ΔSCF)", "program": "dft", "known_error": "We have set no line with a U against a measurement. Without one, r²SCAN's own energies in crystals with a gap were usually too high, by up to 1.3 eV for a 1s line and 3.8 for others."}, "notes": ["The hole leaves the supercell charged. The DFT code adds 0.41 eV for its periodic images, with the electrons' permittivity of 4.4 to 7.8 that it gives in r²SCAN.", "Counted from the valence band's top, an energy tells as much of that top as of the atom's charge, and a spectrum that is counted from the Fermi level would lie higher.", "The energies are the calculation's own, with no measured line to set their scale. In the supercell, the DFT code's search for a lower state of the electrons was off. Satellites, vibrations and surfaces are left out.", "The remaining notes are on the crystal's structure and ground state.", "In a compound of low-spin Fe, Co or Ni without moments, the gap in r²SCAN+U can be too wide as well as too narrow."], "structure": {"cell": {"a": 5.65, "c": 4.779}, "sites": [["Ba", "2c", "1/3", "2/3", 0.25], ["Ni", "2a", 0, 0, 0], ["O", "6h", 0.8531, 0.7062, 0.25]], "relaxed_in": "r²SCAN+U (U = 2.4 eV on Ni)", "starting_structure": "a calculated one from the Materials Project"}, "values": {"binding_energy_from_the_valence_band_top_eV": 527.79, "counted_from": "the valence band's top"}, "ground_state": {"method": "r²SCAN+U", "program": "dft", "energy_above_hull_meV_per_atom": 0, "magnetic_order": "none"}, "notes_on_the_results": {"notes": ["The same calculation in plain r²SCAN gives 528.09 eV.", "The remaining notes are on the crystal's structure and ground state.", "The crystal's relaxation began in space group P6_3mc with 10 atoms in the primitive cell, and ended within 0.03 Å of the higher symmetry of space group P6_3/mmc."]}, "run_times": {"this_property": ["r²SCAN+U single point (10 atoms, 162 k-points): 10 s on 4 vCPUs (AMD EPYC).", "r²SCAN DFPT permittivity and Born charges with their ground state (10 atoms, 150 k-points, 150-point k-mesh for the density and further k-points of its own for the field's response): 8 s on 16 vCPUs (AMD EPYC).", "pydefect, image-charge correction: 2 s on 4 vCPUs (AMD EPYC).", "r²SCAN+U ΔSCF core-level binding energy from a ground state and a spin-polarised core-hole run (60 atoms, 3×3×3 k-mesh): 2.7 min on 16 vCPUs (AMD EPYC).", "r²SCAN single point (10 atoms, 162 k-points): 7 s on 4 vCPUs (AMD EPYC).", "r²SCAN ΔSCF core-level binding energy from a ground state and a spin-polarised core-hole run (60 atoms, 3×3×3 k-mesh): 2.7 min on 16 vCPUs (AMD EPYC).", "Together these used 90 vCPU-minutes."]}}